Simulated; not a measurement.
{"material": "amorphous C₃₉Si₃₃N₂₈ at 3.075 g/cm³", "family": "covalent amorphous films", "design": {"base": "Si", "second": "N", "second_percent": 28, "third": "C", "third_percent": 39, "fourth": null, "fourth_percent": 0, "packing": 103}, "nominal_atomic_percent": {"C": 39.0, "N": 28.0, "Si": 33.0}, "method": "One cell of this glass, which learned potentials quenched from the melt and DFT then relaxed. One cell's values scatter about the glass's. Springs hindered gas molecules from forming while it was hot, and where there is Si they also hinder any O from bonding to C or H. The density is an input. So fast a quench leaves far more dangling bonds than a real film has, and the composition may really crystallise or unmix. VASP then calculated the cells in r²SCAN+rVV10 at one k-point, without spin. A cell counts as relaxed if no force is over 0.15 eV/Å. A learned potential proposes how the ions follow a strain or a field, and directions in which it slides are pinned. That can leave one cell's modulus a fifth too high. The moduli are Voigt's averages, an upper bound. Neighbours are counted within 0.4 Å of the sum of their covalent radii but not across four-membered rings, and their means are over the atoms other than hydrogen. The mean bond length averages each kind of bond's median, and leaves out bonds to hydrogen. The formation energy is from the elements' crystals and molecules, whose runs had their own cutoff and k-meshes, with no correction. The electrons' responses are plain r²SCAN's. The spectrum is of independent electrons on a finer mesh, with the empty bands raised by HSE06's shift. The index is at 633 nm, from ε∞ in a finite field, with that spectrum's dispersion. A defect's absorption can pull a cell's index below √ε∞.", "check_against_measurements": {"summary": "Against measurements on deposited films, at their measured densities, this method's mean error, and its root-mean-square error in a change, were: Young's modulus 15% high and 31% (9 cases, and 4 with no value); index 31% high and 76% (10 cases, and 7 with no value); dielectric constant κ 4% low and 23% (13 cases, and 1 with no value). Over amorphous materials of all sorts, they were 1% high and 2% for 50 bond lengths, and 1% high and 13% for 53 coordination numbers. The index did no better than predicting no change. No formation energy or thermal conductivity was compared.", "properties": {"Young's modulus": {"bar": "missed, with an error in a change of 31%, against a bar of 22% and 143% for predicting no change", "least_change_taken_as_resolved": "37%"}, "dielectric constant κ": {"bar": "missed, with an error in a change of 23%, against a bar of 15% and 40% for predicting no change", "least_change_taken_as_resolved": "27%"}, "mean bond length": {"bar": "missed, with an error in a change of 2.7% among films, against a bar of 2% and 22% for predicting no change", "least_change_taken_as_resolved": "4%"}, "mean coordination number": {"bar": "missed, with an error in a change of 13% (15% among films), against a bar of 10% and 69% for predicting no change", "least_change_taken_as_resolved": "17%"}}, "failed": {"refractive index": "an error in a change of 76%, against a bar of 3.5% and 18% for predicting no change"}}, "atoms_in_the_cell": {"C": 39, "N": 28, "Si": 33}, "density_g_per_cm3": 3.075, "youngs_modulus_gpa": 289.66, "mean_coordination": 3.58, "mean_bond_length_angstrom": 1.707, "formation_energy_ev_per_atom": -0.218, "pressure_gpa": 11.34, "bulk_modulus_gpa": 226.662, "shear_modulus_gpa": 112.532, "failures": [], "structure_from_the_learned_potential": {"cubic_cell_side_angstrom": 9.883, "positions_angstrom": {"C": [[9.274, 6.984, 2.295], [0.636, 7.332, 2.98], [5.498, 7.817, 2.253], [0.21, 3.448, 2.088], [5.992, 3.479, 3.634], [3.81, 5.531, 3.038], [4.084, 7.928, 2.478], [7.127, 2.98, 2.868], [3.177, 7.013, 3.155], [1.483, 3.738, 2.346], [1.831, 6.968, 2.465], [1.286, 2.302, 9.094], [8.306, 2.69, 5.042], [9.824, 6.892, 9.1], [0.549, 1.964, 4.229], [9.339, 5.836, 8.199], [5.923, 3.166, 4.979], [8.281, 2.715, 3.67], [7.086, 2.946, 5.719], [3.948, 6.35, 6.016], [1.831, 6.261, 1.151], [6.786, 7.392, 0.19], [4.594, 2.858, 8.132], [8.013, 5.326, 8.159], [9.556, 2.012, 5.56], [8.095, 4.028, 7.6], [9.498, 2.344, 2.976], [0.275, 2.499, 6.857], [6.999, 3.209, 7.113], [4.5, 8.633, 0.296], [9.488, 3.67, 7.47], [5.623, 7.879, 0.769], [9.293, 4.149, 0.968], [1.288, 1.935, 7.676], [3.911, 1.578, 8.786], [3.566, 8.606, 1.372], [0.355, 4.931, 7.565], [6.687, 8.034, 2.939], [6.025, 2.76, 7.974]], "N": [[0.761, 9.774, 2.319], [1.475, 6.991, 5.754], [4.036, 1.251, 6.171], [6.401, 0.037, 8.287], [6.385, 3.942, 0.424], [7.056, 5.553, 2.43], [9.1, 9.601, 7.801], [2.856, 9.142, 6.848], [7.76, 0.287, 2.847], [8.68, 9.389, 0.487], [5.11, 5.567, 8.617], [9.07, 6.343, 5.011], [3.538, 3.852, 0.541], [8.322, 1.932, 9.469], [6.364, 6.075, 4.647], [3.428, 2.697, 4.079], [5.259, 8.771, 5.358], [2.704, 6.548, 8.22], [7.448, 9.759, 5.614], [2.923, 1.275, 1.583], [1.528, 8.926, 9.612], [3.822, 3.657, 7.118], [1.702, 4.675, 4.939], [6.035, 1.21, 0.659], [6.412, 7.442, 7.135], [2.84, 9.863, 4.04], [0.198, 9.263, 5.058], [5.336, 0.731, 3.355]], "Si": [[9.153, 0.6, 1.967], [0.001, 5.955, 0.886], [4.242, 2.826, 5.606], [4.924, 4.199, 9.544], [9.05, 0.224, 6.095], [6.408, 9.093, 6.786], [6.736, 2.465, 9.605], [2.868, 0.93, 7.424], [2.819, 2.296, 0.195], [7.964, 0.334, 8.952], [6.499, 1.304, 2.282], [1.84, 3.248, 4.021], [5.586, 5.244, 3.339], [5.551, 7.008, 5.73], [6.543, 9.491, 4.097], [1.161, 0.261, 3.955], [9.599, 3.071, 9.339], [7.853, 6.435, 3.7], [2.695, 7.481, 6.82], [3.704, 1.232, 3.154], [2.882, 5.928, 4.634], [5.079, 0.297, 9.409], [0.299, 7.63, 4.725], [6.606, 6.449, 8.529], [7.932, 7.96, 1.496], [0.541, 5.513, 5.894], [7.541, 4.236, 1.581], [3.834, 5.381, 7.515], [2.769, 4.806, 1.7], [9.796, 8.701, 9.108], [1.818, 7.163, 9.481], [2.081, 9.619, 1.234], [3.767, 9.644, 5.449]]}}, "structure_relaxed_by_dft": {"cubic_cell_side_angstrom": 9.883, "positions_angstrom": {"C": [[9.282, 6.976, 2.313], [0.667, 7.301, 3.007], [5.514, 7.851, 2.252], [0.208, 3.467, 2.085], [5.998, 3.443, 3.641], [3.794, 5.511, 3.018], [4.12, 7.893, 2.462], [7.15, 2.991, 2.886], [3.187, 6.994, 3.172], [1.49, 3.735, 2.335], [1.856, 6.963, 2.474], [1.274, 2.248, 9.139], [8.328, 2.732, 5.051], [9.826, 6.906, 9.085], [0.551, 1.983, 4.223], [9.332, 5.833, 8.208], [5.913, 3.13, 4.989], [8.291, 2.709, 3.682], [7.089, 2.984, 5.732], [3.903, 6.367, 6.026], [1.84, 6.273, 1.15], [6.802, 7.445, 0.214], [4.59, 2.84, 8.107], [8.015, 5.323, 8.201], [9.57, 2.037, 5.563], [8.107, 4.004, 7.66], [9.508, 2.36, 2.979], [0.308, 2.518, 6.865], [7.017, 3.2, 7.134], [4.47, 8.603, 0.233], [9.492, 3.678, 7.468], [5.659, 7.966, 0.778], [9.293, 4.151, 0.963], [1.28, 1.925, 7.697], [3.917, 1.591, 8.771], [3.585, 8.561, 1.343], [0.368, 4.927, 7.595], [6.751, 7.99, 2.969], [6.011, 2.738, 7.968]], "N": [[0.771, 9.795, 2.289], [1.316, 7.058, 5.923], [4.04, 1.245, 6.161], [6.388, 0.055, 8.267], [6.397, 3.906, 0.42], [7.017, 5.548, 2.413], [9.092, 9.607, 7.76], [2.876, 9.13, 6.848], [7.773, 0.306, 2.804], [8.701, 9.394, 0.46], [5.134, 5.567, 8.613], [9.027, 6.32, 4.995], [3.548, 3.847, 0.516], [8.307, 1.909, 9.469], [6.311, 6.029, 4.66], [3.426, 2.704, 4.072], [5.262, 8.757, 5.339], [2.729, 6.536, 8.243], [7.428, 9.786, 5.595], [2.968, 1.259, 1.582], [1.545, 8.922, 9.599], [3.827, 3.669, 7.119], [1.683, 4.699, 4.956], [6.005, 1.196, 0.673], [6.412, 7.448, 7.13], [2.841, 9.86, 4.034], [0.154, 9.279, 4.993], [5.345, 0.73, 3.365]], "Si": [[9.173, 0.636, 1.934], [0.005, 5.964, 0.892], [4.226, 2.827, 5.606], [4.942, 4.209, 9.551], [9.036, 0.247, 6.057], [6.398, 9.1, 6.762], [6.721, 2.42, 9.611], [2.862, 0.917, 7.419], [2.821, 2.287, 0.19], [7.964, 0.321, 8.923], [6.496, 1.305, 2.282], [1.832, 3.276, 4.026], [5.553, 5.212, 3.339], [5.521, 6.992, 5.732], [6.547, 9.48, 4.079], [1.164, 0.268, 3.931], [9.593, 3.05, 9.359], [7.804, 6.445, 3.686], [2.655, 7.469, 6.836], [3.71, 1.228, 3.162], [2.921, 5.882, 4.612], [5.051, 0.281, 9.399], [0.266, 7.625, 4.74], [6.609, 6.471, 8.528], [7.983, 8.008, 1.529], [0.504, 5.533, 5.919], [7.547, 4.24, 1.578], [3.831, 5.391, 7.519], [2.762, 4.809, 1.668], [9.818, 8.706, 9.066], [1.823, 7.154, 9.478], [2.098, 9.618, 1.223], [3.768, 9.627, 5.445]]}}, "run_times": ["melt and quenches on learned NEPs in LAMMPS, and an anneal on PET-MAD-S 1.6, 6 runs (100 atoms): 2,754 to 2,842 s each on 4 vCPUs (Intel Xeon).", "r²SCAN+rVV10 relaxation in VASP, 5 runs (100 atoms): 392 to 563 s each on 16 vCPUs (AMD EPYC, Intel Xeon).", "r²SCAN response to a field in VASP, 2 runs (100 atoms): 802 to 1,698 s each on 16 vCPUs (AMD EPYC, Intel Xeon).", "r²SCAN+rVV10 force constants in VASP, with no result: 340 s on 16 vCPUs (AMD EPYC).", "r²SCAN+rVV10 elastic constants in VASP, 5 runs (100 atoms): 531 to 828 s each on 16 vCPUs (AMD EPYC, Intel Xeon).", "HSE06 levels in VASP, 3 runs (100 atoms): 69 to 704 s each on 16 vCPUs (AMD EPYC, Intel Xeon).", "r²SCAN optical spectrum in VASP, 3 runs (100 atoms): 291 to 331 s each on 16 vCPUs (AMD EPYC, Intel Xeon).", "r²SCAN response to a field in VASP, with no result: 47 s on 16 vCPUs (AMD EPYC).", "r²SCAN+rVV10 force constants in VASP (100 atoms): 542 s on 16 vCPUs (AMD EPYC)."]}